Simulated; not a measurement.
{"film": "amorphous In–Ga–Zn oxide (In:Ga:Zn = 4:1:1)", "defect": "none", "method": "Plane-wave PAW DFT in VASP 6.6.1, with the potentials In_d, Ga_d_GW, Zn, O and H, at 450 eV, in a periodic amorphous cell of about 72 metal atoms, made self-consistent at the one k-point (¼, ¼, ¼). Each run begins with a rough one in PBEsol, which in a charged cell gives a BRMIX warning, as it starts from neutral atoms. Every run is a single point at a structure that r²SCAN relaxed in our DFT code, in a cell that a learned potential had quenched. r²SCAN and LAK are meta-GGAs, and HSE06 is a screened hybrid. A quadrupole coupling, as NMR sees it, is C_Q = eQV_zz/h, where V_zz is the largest principal value in size of the electric field gradient at the nucleus, with the atoms at rest and no spin. η is that tensor's asymmetry, from 0 to 1, and near 1 the sign of C_Q means little. Q is 2.85783 for ²H, −25.58 for ¹⁷O, 772 for ¹¹⁵In, 107 for ⁷¹Ga and 122 for ⁶⁷Zn, in mb (Pyykkö, Mol. Phys. 116, 1328, 2018), the last good to 8%. The cores are frozen, so their polarisation is left out. Semicore r²SCAN frees the s and p shells under the metals' d shells, with their _sv_GW potentials at 520 eV. In, Ga and Zn count as bonded to O within 2.65, 2.35 and 2.5 Å, and to H within 2.45, 2.2 and 2.25, and H to O within 1.3.", "film's_making": "The film is modelled by 7 cubic, periodic and stoichiometric cells of 174 atoms, with no surface and no hydrogen of their own. A learned potential cooled each from a melt, at 10 K/ps from 1,900 to 700 K, at no pressure. 1 more of this film's cells was dropped for beginning to crystallise. r²SCAN relaxed the cells to zero pressure, though a cube keeps a shear stress of about 1 GPa, and aged them: it put a vacancy (neutral, and +2) or a proton at each O, or a hydride beside each metal atom, relaxed, undid that and relaxed again, and kept any form that was over 0.04 eV lower with no O–O or metal–metal bond. A wider search can still find lower ones. A sputtered or ALD film isn't made so, and its structure may differ.", "known_errors": "Against PySCF's r²SCAN with all electrons in 11 small molecules, the gradients at In, Ga and Zn were on average 10 to 12% too small with the usual potentials, and 2 to 4% with semicore ones, which free the next s and p shells. With either they were about 4% too small at O, and 3% too large at H. In four cells of amorphous InGaZnO₄, semicore potentials raised In's by 10%, Ga's by 9% and Zn's by 4%. No value here is corrected for that. In five defects' cells with the usual potentials, a cutoff of 600 eV or four k-points moved an element's in r²SCAN by under 1% on average. No larger cell was tried, and no second code has repeated a film.", "lab_check": "Against seven measured couplings of Zn, Ga and O in crystalline oxides and hydroxides, r²SCAN's median miss was 20%, which misses our bar of 15%, LAK's 20% and HSE06's 18%. r²SCAN's were 20 to 26% too small at three Ga, 43% at the one Zn, and up to 17% too large at three O. With semicore potentials, which we tried afterwards, its median miss was 18%. We found none at In or H, or in a film.", "series": "Quadrupole couplings: perfect cells of amorphous In–Ga–Zn oxide (In:Ga:Zn = 4:1:1)", "cell": {"name": "cell 5", "atoms": "In48 Ga12 Zn12 O102", "side_Å": 13.17, "film's_density_g/cm³": 6.37}, "¹¹⁵In": {"columns": "the atom (and its neighbours), its shortest and longest bonds in Å, C_Q in MHz in r²SCAN, LAK, HSE06 and semicore r²SCAN, and η in r²SCAN", "rows": ["0 (5 O) 2.09 2.18 258 254 272 294 0.31", "1 (5 O) 2.04 2.22 245 243 257 264 0.81", "2 (6 O) 2.16 2.41 268 264 282 289 0.32", "3 (6 O) 2.07 2.61 -211 -209 -222 -227 0.65", "4 (6 O) 2.09 2.45 -209 -206 -221 -228 0.43", "5 (5 O) 2.10 2.26 256 250 271 291 0.42", "6 (5 O) 2.10 2.18 -164 -162 -173 -187 0.89", "7 (6 O) 2.10 2.40 -114 -113 -118 -119 0.64", "8 (6 O) 2.05 2.53 231 228 244 248 0.81", "9 (6 O) 2.08 2.35 134 132 142 153 0.04", "10 (6 O) 2.09 2.52 -181 -179 -191 -203 0.99", "11 (6 O) 2.09 2.30 163 161 172 182 0.96", "12 (5 O) 2.03 2.54 -313 -311 -333 -346 0.60", "13 (6 O) 2.08 2.23 180 176 189 183 0.48", "14 (6 O) 2.14 2.26 127 126 134 144 0.94", "15 (5 O) 2.00 2.25 -298 -297 -317 -312 0.91", "16 (5 O) 2.07 2.21 237 234 250 265 0.36", "17 (6 O) 2.08 2.39 185 183 193 206 0.35", "18 (5 O) 2.02 2.22 151 151 158 145 0.53", "19 (5 O) 2.06 2.47 271 269 286 314 0.27", "20 (5 O) 2.06 2.26 155 153 162 181 0.61", "21 (6 O) 2.06 2.26 211 210 221 226 0.57", "22 (6 O) 2.11 2.27 131 128 140 135 0.94", "23 (5 O) 2.08 2.27 -238 -234 -254 -272 0.65", "24 (6 O) 2.10 2.28 -204 -203 -216 -221 0.61", "25 (5 O) 2.05 2.19 248 244 261 271 0.11", "26 (5 O) 2.06 2.41 206 205 215 220 0.93", "27 (6 O) 2.13 2.35 193 191 202 -212 0.97", "28 (6 O) 2.17 2.26 77 76 84 90 0.73", "29 (5 O) 2.09 2.32 -216 -213 -230 -245 0.73", "30 (6 O) 2.06 2.54 -184 -183 -194 -202 0.38", "31 (5 O) 2.06 2.31 425 420 444 467 0.20", "32 (5 O) 2.08 2.17 371 364 390 423 0.16", "33 (6 O) 2.11 2.63 199 197 210 222 0.54", "34 (6 O) 2.07 2.48 -161 -158 -167 -168 0.78", "35 (6 O) 2.11 2.33 -90 -90 -95 -99 0.95", "36 (6 O) 2.08 2.29 -122 -121 -130 -127 0.55", "37 (5 O) 2.06 2.31 -227 -225 -238 -240 0.57", "38 (5 O) 2.05 2.19 -172 -169 -182 191 0.96", "39 (6 O) 2.14 2.25 153 150 162 172 0.45", "40 (6 O) 2.10 2.48 178 178 187 184 0.99", "41 (5 O) 2.10 2.34 192 190 202 208 0.82", "42 (6 O) 2.06 2.43 319 317 333 339 0.48", "43 (6 O) 2.13 2.35 243 241 256 261 0.39", "44 (6 O) 2.12 2.60 -193 -191 -203 -211 0.50", "45 (6 O) 2.05 2.57 -220 -220 -232 -229 1.00", "46 (6 O) 2.10 2.20 114 113 121 115 0.49", "47 (5 O) 2.10 2.21 166 162 176 186 0.49"], "mean_size_of_C_Q_MHz": {"all": {"r²SCAN": 204, "LAK": 202, "HSE06": 215, "semicore r²SCAN": 223}, "the 20 with 5 O": {"r²SCAN": 240, "LAK": 237, "HSE06": 254, "semicore r²SCAN": 266}, "the 28 with 6 O": {"r²SCAN": 178, "LAK": 177, "HSE06": 188, "semicore r²SCAN": 193}}}, "⁷¹Ga": {"columns": "the atom (and its neighbours), its shortest and longest bonds in Å, C_Q in MHz in r²SCAN, LAK, HSE06 and semicore r²SCAN, and η in r²SCAN", "rows": ["48 (5 O) 1.83 2.08 15.3 15.7 15.8 16.0 0.48", "49 (4 O) 1.80 1.88 -18.0 -18.0 -18.7 -19.1 0.64", "50 (4 O) 1.82 1.88 15.0 15.0 15.5 16.3 0.54", "51 (4 O) 1.79 1.93 25.6 25.7 26.9 27.7 0.76", "52 (5 O) 1.91 2.09 -13.1 -13.3 -13.4 -14.4 0.51", "53 (5 O) 1.88 1.99 21.8 22.0 22.2 23.0 0.28", "54 (5 O) 1.88 2.22 -11.0 -11.2 -11.3 -12.0 0.68", "55 (4 O) 1.82 1.87 10.9 11.0 11.5 12.0 0.99", "56 (5 O) 1.91 1.99 9.8 9.8 10.1 11.1 0.31", "57 (4 O) 1.83 1.89 7.5 7.5 8.0 8.3 0.93", "58 (4 O) 1.82 1.87 6.5 6.6 6.9 7.3 0.73", "59 (4 O) 1.82 1.87 -14.8 -14.9 -15.6 -15.9 0.66"], "mean_size_of_C_Q_MHz": {"all": {"r²SCAN": 14.1, "LAK": 14.2, "HSE06": 14.7, "semicore r²SCAN": 15.3}, "the 7 with 4 O": {"r²SCAN": 14.1, "LAK": 14.1, "HSE06": 14.7, "semicore r²SCAN": 15.2}, "the 5 with 5 O": {"r²SCAN": 14.2, "LAK": 14.4, "HSE06": 14.6, "semicore r²SCAN": 15.3}}}, "⁶⁷Zn": {"columns": "the atom (and its neighbours), its shortest and longest bonds in Å, C_Q in MHz in r²SCAN, LAK, HSE06 and semicore r²SCAN, and η in r²SCAN", "rows": ["60 (5 O) 1.96 2.35 11.1 11.3 11.4 11.3 0.61", "61 (5 O) 1.91 2.37 -21.8 -22.2 -22.6 -21.8 0.51", "62 (4 O) 1.97 2.08 -13.6 -13.8 -14.1 -14.9 0.70", "63 (4 O) 1.97 2.02 8.7 9.0 9.1 9.2 0.64", "64 (5 O) 1.94 2.20 18.0 18.2 18.1 19.4 0.74", "65 (4 O) 1.88 2.00 -19.8 -20.0 -20.9 -19.9 0.55", "66 (5 O) 1.97 2.16 -18.5 -18.8 -19.0 -19.2 0.94", "67 (4 O) 1.90 2.06 -22.4 -22.8 -23.3 -23.1 0.55", "68 (5 O) 1.94 2.41 -13.6 -13.8 -14.1 -14.1 0.87", "69 (5 O) 1.99 2.23 8.3 8.6 8.9 8.9 0.90", "70 (4 O) 1.95 2.07 26.7 27.3 27.2 27.5 0.48", "71 (4 O) 1.91 2.08 23.2 23.7 23.6 23.0 0.68"], "mean_size_of_C_Q_MHz": {"all": {"r²SCAN": 17.1, "LAK": 17.5, "HSE06": 17.7, "semicore r²SCAN": 17.7}, "the 6 with 4 O": {"r²SCAN": 19.1, "LAK": 19.4, "HSE06": 19.7, "semicore r²SCAN": 19.6}, "the 6 with 5 O": {"r²SCAN": 15.2, "LAK": 15.5, "HSE06": 15.7, "semicore r²SCAN": 15.8}}}, "¹⁷O": {"columns": "the atom (and its neighbours), its shortest and longest bonds in Å, C_Q in MHz in r²SCAN, LAK, HSE06 and semicore r²SCAN, and η in r²SCAN", "rows": ["72 (In2Ga) 1.99 2.09 6.14 5.75 6.34 6.11 0.38", "73 (In4) 2.06 2.35 -1.62 -1.44 -1.75 -1.58 0.60", "74 (In2Ga) 1.89 2.24 4.84 4.43 5.09 4.85 0.57", "75 (In4) 2.15 2.28 1.99 1.77 2.20 2.00 0.52", "76 (In3) 2.08 2.13 4.46 4.04 4.75 4.46 0.60", "77 (Ga2Zn2) 1.83 2.41 -3.96 -3.73 -4.18 -3.99 0.69", "78 (In3Zn) 2.06 2.22 2.70 2.53 2.75 2.69 0.79", "79 (In3Ga) 1.88 2.63 4.39 4.11 4.62 4.39 0.68", "80 (In3Zn) 2.02 2.25 -1.63 -1.52 -1.71 -1.61 0.69", "81 (In2GaZn) 1.98 2.25 -2.46 -2.39 -2.44 -2.45 0.92", "82 (In2Zn) 1.96 2.05 4.72 4.43 4.92 4.71 0.69", "83 (In2Ga) 1.91 2.13 5.29 4.88 5.57 5.29 0.34", "84 (In4) 2.10 2.17 1.51 1.45 1.54 1.50 0.55", "85 (In4Zn) 2.08 2.53 -0.96 -0.95 -0.96 -0.95 0.49", "86 (In2GaZn) 1.87 2.15 3.25 3.11 3.35 3.26 0.41", "87 (In3Zn) 2.08 2.34 -2.79 -2.57 -2.99 -2.77 0.84", "88 (In3) 2.12 2.20 3.25 2.91 3.48 3.25 0.60", "89 (In3Zn) 2.07 2.19 1.94 -1.76 2.16 1.93 0.95", "90 (In2Zn) 1.94 2.13 4.82 4.42 5.08 4.82 0.97", "91 (In2Ga) 1.80 2.11 5.45 4.97 5.74 5.45 0.32", "92 (In2Zn) 1.88 2.10 6.16 5.67 6.39 6.14 0.52", "93 (In4) 2.11 2.21 2.22 2.06 2.35 2.19 0.51", "94 (In2Ga) 1.91 2.11 4.34 3.92 4.59 4.34 0.40", "95 (In3Ga) 1.93 2.26 -2.34 -2.23 -2.42 -2.34 0.58", "96 (In3Zn) 2.02 2.18 -2.63 -2.56 -2.65 -2.60 0.53", "97 (In2Ga2) 1.87 2.26 -0.91 0.84 -0.97 -0.93 0.92", "98 (In2Zn2) 1.97 2.29 1.87 -1.72 1.98 1.86 0.96", "99 (InGaZn) 1.82 2.08 4.26 3.95 4.48 4.26 0.87", "100 (In3Zn) 2.08 2.27 -2.19 -2.14 -2.23 -2.17 0.38", "101 (In3GaZn) 1.97 2.60 1.83 1.76 1.96 1.84 0.68", "102 (In4) 2.12 2.29 -1.33 -1.28 -1.39 -1.32 0.62", "103 (In3) 2.11 2.11 3.48 3.20 3.70 3.46 0.53", "104 (In2Zn2) 1.97 2.31 -2.90 -2.76 -3.01 -2.88 0.62", "105 (In3Zn2) 2.05 2.61 -1.86 -1.79 -1.91 -1.82 0.89", "106 (In2Ga) 1.84 2.16 3.79 3.42 4.09 3.81 0.52", "107 (In2Zn) 1.98 2.13 2.98 2.66 3.22 2.98 0.77", "108 (In3Zn) 2.13 2.23 -2.39 -2.33 -2.47 -2.39 0.33", "109 (In3Zn) 1.98 2.37 1.40 1.23 1.56 1.41 0.79", "110 (In2Ga) 1.89 2.14 4.84 4.41 5.15 4.84 0.55", "111 (In4Ga) 2.09 2.54 -2.07 -2.03 -2.12 -2.06 0.34", "112 (In3Zn) 1.94 2.22 1.36 -1.24 1.41 1.36 0.94", "113 (In2GaZn) 1.89 2.35 -1.30 -1.23 -1.40 -1.31 0.69", "114 (In4) 2.19 2.22 3.70 3.39 3.98 3.70 0.24", "115 (In3Zn) 1.99 2.17 -1.38 -1.30 -1.44 -1.37 0.57", "116 (In4) 2.12 2.40 -3.38 -3.10 -3.58 -3.34 0.52", "117 (In4) 2.07 2.36 2.83 2.76 2.87 2.82 0.87", "118 (In3Zn) 2.01 2.20 -1.77 -1.74 -1.80 -1.76 0.98", "119 (InGa2Zn) 1.87 2.24 2.92 2.81 2.99 2.92 0.23", "120 (In3Zn) 1.95 2.25 4.54 4.34 4.67 4.54 0.72", "121 (In3Zn) 2.10 2.23 -2.72 -2.65 -2.85 -2.70 0.23", "122 (In2Ga) 1.81 2.22 4.42 4.15 4.62 4.43 0.77", "123 (In3Zn) 2.08 2.30 1.56 1.45 1.71 1.55 0.49", "124 (In4) 2.13 2.35 2.67 2.54 -2.81 2.66 0.95", "125 (In2GaZn) 1.85 2.39 3.95 3.70 4.15 3.96 0.51", "126 (In2GaZn) 1.91 2.21 -0.84 -0.84 -0.83 -0.84 0.32", "127 (In3) 2.05 2.06 5.24 4.79 5.56 5.24 0.32", "128 (Ga2Zn) 1.85 1.98 5.77 5.35 5.99 5.78 0.05", "129 (In3Zn) 2.09 2.48 -3.13 -2.90 -3.29 -3.11 0.51", "130 (In4) 2.10 2.22 -1.84 -1.75 -1.92 -1.81 0.32", "131 (InGaZn) 1.85 2.17 4.03 3.73 4.24 4.04 0.94", "132 (In3) 2.06 2.20 5.01 4.59 5.31 5.00 0.57", "133 (In3Ga) 1.96 2.27 -2.11 -2.06 -2.15 -2.10 0.58", "134 (In4) 2.16 2.41 1.51 1.54 -1.56 1.50 0.95", "135 (In3Ga) 1.90 2.26 -2.72 -2.57 -2.84 -2.71 0.20", "136 (InGaZn2) 1.83 2.37 3.51 3.35 3.61 3.51 0.51", "137 (In3Zn) 2.00 2.18 1.61 1.41 1.73 1.60 0.30", "138 (In3Zn) 2.12 2.15 2.41 2.25 2.51 2.41 0.51", "139 (In3) 2.11 2.16 3.08 2.72 3.33 3.07 0.46", "140 (In4) 2.12 2.26 2.34 2.23 2.45 2.33 0.86", "141 (In4) 2.06 2.35 -3.11 -2.88 -3.27 -3.07 0.65", "142 (In2GaZn) 1.99 2.17 -2.00 -1.90 -1.99 -1.99 0.92", "143 (In3Ga) 1.93 2.24 1.80 1.77 1.80 1.79 0.93", "144 (In2Ga) 1.79 2.22 -3.69 -3.31 3.97 -3.69 1.00", "145 (InGaZn) 1.82 2.10 4.69 4.42 4.86 4.68 0.48", "146 (In3) 2.06 2.11 5.41 4.98 5.71 5.40 0.47", "147 (In2GaZn) 1.84 2.19 -2.46 -2.32 -2.57 -2.47 0.95", "148 (In2Ga) 1.88 2.13 5.47 5.04 5.74 5.46 0.49", "149 (In3Ga) 1.95 2.20 2.87 2.69 2.95 2.87 0.59", "150 (In3Zn) 1.97 2.31 -0.91 -0.87 -0.95 -0.91 0.78", "151 (In2Ga) 1.82 2.17 3.71 3.39 3.93 3.71 0.31", "152 (In2Ga) 1.84 2.10 6.09 5.73 6.27 6.09 0.43", "153 (In4) 2.12 2.35 1.88 1.67 2.08 1.88 0.15", "154 (In2GaZn) 1.84 2.52 -3.20 -3.04 -3.33 -3.20 0.71", "155 (InZn3) 1.99 2.22 -1.79 -1.63 -1.90 -1.78 0.65", "156 (In4) 2.06 2.32 2.08 2.02 2.12 2.07 0.92", "157 (InGa2) 1.83 2.12 3.88 3.60 4.09 3.89 0.84", "158 (InGa2) 1.84 2.08 4.50 4.08 4.74 4.51 0.58", "159 (In3) 2.05 2.14 2.98 2.71 3.19 2.97 0.60", "160 (In4) 2.19 2.28 2.18 2.08 2.26 2.17 0.94", "161 (In2Ga) 1.94 2.13 5.85 5.45 6.09 5.85 0.42", "162 (In3Ga) 1.88 2.47 2.52 2.32 2.66 2.52 0.42", "163 (In2GaZn) 1.94 2.43 -2.34 -2.31 -2.39 -2.35 0.37", "164 (In3) 2.03 2.14 5.09 4.64 5.43 5.07 0.18", "165 (In4) 2.11 2.54 3.34 3.09 3.57 3.34 0.17", "166 (In3Ga) 1.88 2.57 -3.15 -3.06 -3.21 -3.17 0.80", "167 (InGaZn) 1.82 2.11 4.81 4.26 5.07 4.80 0.45", "168 (In2GaZn) 1.97 2.20 2.69 2.51 2.82 2.69 0.30", "169 (In2Ga) 1.82 2.14 -4.72 -4.51 4.86 -4.73 0.99", "170 (In2Ga) 1.91 2.17 3.15 2.96 3.29 3.15 0.72", "171 (In3) 2.09 2.11 4.55 4.15 4.85 4.55 0.18", "172 (In2GaZn) 1.96 2.41 2.94 2.75 3.08 2.94 0.67", "173 (In3) 2.08 2.14 4.16 3.78 4.48 4.16 0.26"], "mean_size_of_C_Q_MHz": {"all": {"r²SCAN": 3.15, "LAK": 2.94, "HSE06": 3.31, "semicore r²SCAN": 3.15}, "the 37 with 3 metals": {"r²SCAN": 4.57, "LAK": 4.2, "HSE06": 4.82, "semicore r²SCAN": 4.57}, "the 61 with 4 metals": {"r²SCAN": 2.39, "LAK": 2.26, "HSE06": 2.5, "semicore r²SCAN": 2.38}, "the 4 with 5 metals": {"r²SCAN": 1.68, "LAK": 1.63, "HSE06": 1.74, "semicore r²SCAN": 1.67}}}, "run_times": ["r²SCAN ground state, with core levels and field gradients, in VASP (174 atoms): 583 s on 16 vCPUs (AMD EPYC).", "LAK ground state, with core levels and field gradients, in VASP (174 atoms): 1,000 s on 16 vCPUs (AMD EPYC).", "HSE06 ground state, with core levels and field gradients, in VASP (174 atoms): 3,134 s on 16 vCPUs (AMD EPYC).", "semicore r²SCAN ground state, with core levels and field gradients, in VASP (174 atoms): 4,236 s on 16 vCPUs (AMD EPYC)."]}